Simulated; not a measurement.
{"series": "Wet etching by water, with 3 further water molecules: Sn(OH)–OSn(OH)₂CH₃, with OH or CH₃ on the centre", "what_changes": "the number of CH₃ groups on the centre", "about": "These values are gathered from the members' own records, and the series may have further members that aren't given here. A pair of members is compared in the methods that have both. The methods disagree on it if two put it in opposite orders, each by more than any stated margin, and it's otherwise too close to tell if one is within that margin. Signs are counted likewise. A percentage is null where the mean size is within the margin. Agreement between methods doesn't show that they're right.", "quantities": [{"quantity": "the free-energy barrier at 25 °C, in kJ/mol, as the largest rise from the separate reactants, their complex or an intermediate", "methods_and_checks": ["Each cluster is a free molecule, whose name gives the bond that breaks after a dash, or as atoms 1 and 2 of its SMILES, and one step's rate isn't a film's etch rate. The functionals' values are def2-TZVPD single points by PySCF 2.15.1, in SMD water unless another continuum is named, on B3LYP-D4's structures, which a learned potential proposed, and with B3LYP-D4's vibrations. Any CCSD(T) is Psi4 1.11's DLPNO, with MP2's correction to the basis limit and ωB97M-V's solvation. The separate reactants are the cluster alone, and the etchant with its waters, each at 1 mol/L but for water, which is pure. Every method's barrier is along the path whose top is the lowest found by ωB97M-V, though it may start from a minimum beside that path, and every method's highest free energy is on that same path, which needn't be the lowest by the other methods. These calculations missed their check against measurements. ωB97M-V's barriers are 13 kJ/mol (17%) off on average for molecules in water, and order 49 of 53 clearly different pairs rightly, but its differences are about as far off as the measured ones are large. Against films' etch rates it's 27 kJ/mol (30%) off for Si, Ge and their compounds, and 44 (54%) too low for metals' oxides. It orders only 24 of 35 clear pairs of films rightly, and wrongly makes nitride faster than silica in dilute HF, and Ge slower than Si in H₂O₂.", "A metal starts with at most four neighbours here, fewer than it has in many solids, and so may react far more easily than its film. Its levels include its uptake of water, which is taken to be fast, so they aren't like for like with a nonmetal's. It can take up only the case's own few waters, which it shares with any second metal, so it may still have too few."], "members": [{"member": "Sn(OH)₃–OSn(OH)₂CH₃", "note": "Hydrolysis.", "ωB97M-V": 40.8, "PBE0-D3(BJ)": 35.2, "r²SCAN-D4": 39.9, "LC-ωPBE-D3(BJ)": 39.7, "ωB97M-V in C-PCM": 40.0}, {"member": "Sn(CH₃)(OH)₂–OSn(OH)₂CH₃", "note": "Hydrolysis.", "ωB97M-V": 19.7, "PBE0-D3(BJ)": 22.6, "r²SCAN-D4": 17.3, "LC-ωPBE-D3(BJ)": 20.5, "ωB97M-V in C-PCM": 22.2}, {"member": "Sn(CH₃)₂(OH)–OSn(OH)₂CH₃", "note": "Hydrolysis. Its record lists a doubt.", "ωB97M-V": 26.3, "PBE0-D3(BJ)": 18.7, "r²SCAN-D4": 27.6, "LC-ωPBE-D3(BJ)": 21.9, "ωB97M-V in C-PCM": 39.8}], "agreement": {"margin": 4.0, "all methods": {"on_each_member's_sign": {"agree": 3, "disagree": 0}, "on_each_pair's_order": {"agree": 1, "disagree": 0, "too_close_to_tell": 2}}, "PBE0-D3(BJ) against ωB97M-V": {"on_each_member's_sign": {"agree": 3, "disagree": 0}, "on_each_pair's_order": {"agree": 2, "disagree": 0, "too_close_to_tell": 1}, "mean_difference": -3.43, "mean_absolute_difference_as_percent_of_the_mean_size": 18.5, "mean_absolute_difference_in_changes_between_members_as_percent_of_their_mean_size": 49.8}, "r²SCAN-D4 against ωB97M-V": {"on_each_member's_sign": {"agree": 3, "disagree": 0}, "on_each_pair's_order": {"agree": 3, "disagree": 0}, "mean_difference": -0.667, "mean_absolute_difference_as_percent_of_the_mean_size": 5.3, "mean_absolute_difference_in_changes_between_members_as_percent_of_their_mean_size": 17.5}, "LC-ωPBE-D3(BJ) against ωB97M-V": {"on_each_member's_sign": {"agree": 3, "disagree": 0}, "on_each_pair's_order": {"agree": 2, "disagree": 0, "too_close_to_tell": 1}, "mean_difference": -1.57, "mean_absolute_difference_as_percent_of_the_mean_size": 7.3, "mean_absolute_difference_in_changes_between_members_as_percent_of_their_mean_size": 24.6}, "ωB97M-V in C-PCM against ωB97M-V": {"on_each_member's_sign": {"agree": 3, "disagree": 0}, "on_each_pair's_order": {"agree": 2, "disagree": 0, "too_close_to_tell": 1}, "mean_difference": 5.07, "mean_absolute_difference_as_percent_of_the_mean_size": 19.4, "mean_absolute_difference_in_changes_between_members_as_percent_of_their_mean_size": 67.8}}}, {"quantity": "the path's highest free energy above the separate reactants at 25 °C, in kJ/mol", "methods_and_checks": ["Each cluster is a free molecule, whose name gives the bond that breaks after a dash, or as atoms 1 and 2 of its SMILES, and one step's rate isn't a film's etch rate. The functionals' values are def2-TZVPD single points by PySCF 2.15.1, in SMD water unless another continuum is named, on B3LYP-D4's structures, which a learned potential proposed, and with B3LYP-D4's vibrations. Any CCSD(T) is Psi4 1.11's DLPNO, with MP2's correction to the basis limit and ωB97M-V's solvation. The separate reactants are the cluster alone, and the etchant with its waters, each at 1 mol/L but for water, which is pure. Every method's barrier is along the path whose top is the lowest found by ωB97M-V, though it may start from a minimum beside that path, and every method's highest free energy is on that same path, which needn't be the lowest by the other methods. These calculations missed their check against measurements. ωB97M-V's barriers are 13 kJ/mol (17%) off on average for molecules in water, and order 49 of 53 clearly different pairs rightly, but its differences are about as far off as the measured ones are large. Against films' etch rates it's 27 kJ/mol (30%) off for Si, Ge and their compounds, and 44 (54%) too low for metals' oxides. It orders only 24 of 35 clear pairs of films rightly, and wrongly makes nitride faster than silica in dilute HF, and Ge slower than Si in H₂O₂.", "A metal starts with at most four neighbours here, fewer than it has in many solids, and so may react far more easily than its film. Its levels include its uptake of water, which is taken to be fast, so they aren't like for like with a nonmetal's. It can take up only the case's own few waters, which it shares with any second metal, so it may still have too few."], "members": [{"member": "Sn(OH)₃–OSn(OH)₂CH₃", "ωB97M-V": -8.9, "PBE0-D3(BJ)": -1.3, "r²SCAN-D4": -21.6, "LC-ωPBE-D3(BJ)": -3.5, "ωB97M-V in C-PCM": -13.8}, {"member": "Sn(CH₃)(OH)₂–OSn(OH)₂CH₃", "ωB97M-V": 3.9, "PBE0-D3(BJ)": 12.7, "r²SCAN-D4": -7.0, "LC-ωPBE-D3(BJ)": 7.5, "ωB97M-V in C-PCM": -5.7}, {"member": "Sn(CH₃)₂(OH)–OSn(OH)₂CH₃", "ωB97M-V": 21.8, "PBE0-D3(BJ)": 18.7, "r²SCAN-D4": 16.4, "LC-ωPBE-D3(BJ)": 21.9, "ωB97M-V in C-PCM": 25.0}], "agreement": {"margin": 4.0, "all methods": {"on_each_member's_sign": {"agree": 1, "disagree": 1, "too_close_to_tell": 1}, "on_each_pair's_order": {"agree": 3, "disagree": 0}}, "PBE0-D3(BJ) against ωB97M-V": {"on_each_member's_sign": {"agree": 1, "disagree": 0, "too_close_to_tell": 2}, "on_each_pair's_order": {"agree": 3, "disagree": 0}, "mean_difference": 4.43, "mean_absolute_difference_as_percent_of_the_mean_size": 56.4, "mean_absolute_difference_in_changes_between_members_as_percent_of_their_mean_size": 38.8}, "r²SCAN-D4 against ωB97M-V": {"on_each_member's_sign": {"agree": 2, "disagree": 0, "too_close_to_tell": 1}, "on_each_pair's_order": {"agree": 3, "disagree": 0}, "mean_difference": -9.67, "mean_absolute_difference_as_percent_of_the_mean_size": 83.8, "mean_absolute_difference_in_changes_between_members_as_percent_of_their_mean_size": 23.8}, "LC-ωPBE-D3(BJ) against ωB97M-V": {"on_each_member's_sign": {"agree": 1, "disagree": 0, "too_close_to_tell": 2}, "on_each_pair's_order": {"agree": 3, "disagree": 0}, "mean_difference": 3.03, "mean_absolute_difference_as_percent_of_the_mean_size": 26.3, "mean_absolute_difference_in_changes_between_members_as_percent_of_their_mean_size": 17.3}, "ωB97M-V in C-PCM against ωB97M-V": {"on_each_member's_sign": {"agree": 2, "disagree": 0, "too_close_to_tell": 1}, "on_each_pair's_order": {"agree": 3, "disagree": 0}, "mean_difference": -3.77, "mean_absolute_difference_as_percent_of_the_mean_size": 51.2, "mean_absolute_difference_in_changes_between_members_as_percent_of_their_mean_size": 41.7}}}, {"quantity": "the free energy of the whole reaction with the neutral reagent, between separate molecules with no explicit water at 25 °C, in kJ/mol", "methods_and_checks": ["Each cluster is a free molecule, whose name gives the bond that breaks after a dash, or as atoms 1 and 2 of its SMILES, and one step's rate isn't a film's etch rate. The functionals' values are def2-TZVPD single points by PySCF 2.15.1, in SMD water unless another continuum is named, on B3LYP-D4's structures, which a learned potential proposed, and with B3LYP-D4's vibrations. Any CCSD(T) is Psi4 1.11's DLPNO, with MP2's correction to the basis limit and ωB97M-V's solvation. The separate reactants are the cluster alone, and the etchant with its waters, each at 1 mol/L but for water, which is pure.", "Against eight measured equilibria, ωB97M-V's net reactions are 28 kJ/mol (109%) too favourable for the four in which HF replaces a borate's OH, and 6 (47%) off on average for the rest."], "members": [{"member": "Sn(OH)₃–OSn(OH)₂CH₃", "ωB97M-V": -7.1, "PBE0-D3(BJ)": -5.4, "r²SCAN-D4": -4.8, "LC-ωPBE-D3(BJ)": -6.7, "CCSD(T)": -2.0, "ωB97M-V in C-PCM": -2.3}, {"member": "Sn(CH₃)(OH)₂–OSn(OH)₂CH₃", "ωB97M-V": -11.7, "PBE0-D3(BJ)": -11.6, "r²SCAN-D4": -9.1, "LC-ωPBE-D3(BJ)": -14.0, "CCSD(T)": -6.3, "ωB97M-V in C-PCM": -7.2}, {"member": "Sn(CH₃)₂(OH)–OSn(OH)₂CH₃", "ωB97M-V": -6.6, "PBE0-D3(BJ)": -5.0, "r²SCAN-D4": -4.5, "LC-ωPBE-D3(BJ)": -5.6, "CCSD(T)": -1.6, "ωB97M-V in C-PCM": -3.3}], "agreement": {"margin": 4.0, "all methods": {"on_each_member's_sign": {"agree": 1, "disagree": 0, "too_close_to_tell": 2}, "on_each_pair's_order": {"agree": 1, "disagree": 0, "too_close_to_tell": 2}}, "PBE0-D3(BJ) against ωB97M-V": {"on_each_member's_sign": {"agree": 3, "disagree": 0}, "on_each_pair's_order": {"agree": 2, "disagree": 0, "too_close_to_tell": 1}, "mean_difference": 1.13, "mean_absolute_difference_as_percent_of_the_mean_size": 13.4, "mean_absolute_difference_in_changes_between_members_as_percent_of_their_mean_size": null}, "r²SCAN-D4 against ωB97M-V": {"on_each_member's_sign": {"agree": 3, "disagree": 0}, "on_each_pair's_order": {"agree": 2, "disagree": 0, "too_close_to_tell": 1}, "mean_difference": 2.33, "mean_absolute_difference_as_percent_of_the_mean_size": 27.6, "mean_absolute_difference_in_changes_between_members_as_percent_of_their_mean_size": null}, "LC-ωPBE-D3(BJ) against ωB97M-V": {"on_each_member's_sign": {"agree": 3, "disagree": 0}, "on_each_pair's_order": {"agree": 2, "disagree": 0, "too_close_to_tell": 1}, "mean_difference": -0.3, "mean_absolute_difference_as_percent_of_the_mean_size": 14.6, "mean_absolute_difference_in_changes_between_members_as_percent_of_their_mean_size": null}, "CCSD(T) against ωB97M-V": {"on_each_member's_sign": {"agree": 1, "disagree": 0, "too_close_to_tell": 2}, "on_each_pair's_order": {"agree": 2, "disagree": 0, "too_close_to_tell": 1}, "mean_difference": 5.17, "mean_absolute_difference_as_percent_of_the_mean_size": 61.0, "mean_absolute_difference_in_changes_between_members_as_percent_of_their_mean_size": null}, "ωB97M-V in C-PCM against ωB97M-V": {"on_each_member's_sign": {"agree": 1, "disagree": 0, "too_close_to_tell": 2}, "on_each_pair's_order": {"agree": 1, "disagree": 0, "too_close_to_tell": 2}, "mean_difference": 4.2, "mean_absolute_difference_as_percent_of_the_mean_size": 49.6, "mean_absolute_difference_in_changes_between_members_as_percent_of_their_mean_size": null}}}]}